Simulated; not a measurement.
{"formula": "TlGaTeO6", "space_group": "P-31c", "property": "electric field gradients and quadrupole couplings", "method": {"name": "r²SCAN", "program": "dft", "known_error": "In our tests on 74 crystals, 83 quadrupole couplings of various elements lay typically 10% from the measured ones, and within 25% four times in five, though small ones can be far off."}, "notes": ["The gradients are for atoms at rest. Vzz is the tensor's principal value of largest size. A coupling is the size of eQVzz/h, for the isotope's tabulated quadrupole moment Q (Stone, IAEA, INDC(NDS)-0833, 2021).", "Spin–orbit coupling is left out, which can move the gradients at and beside Tl and Te. In our tests it moved some heavy elements' by next to nothing, and Bi's in Bi₂Se₃ by over half.", "We haven't compared a gradient at Tl with measurement, so the known error doesn't cover it."], "caution": "Some of these results are doubtful; see the notes after them.", "values": {"sites": {"Tl": {"Vzz_1e21_V_per_m2": -3.01, "asymmetry": 0.0}, "Ga": {"Vzz_1e21_V_per_m2": 2.23, "asymmetry": 0.0, "Vzz_axis": "along c", "isotope": "69Ga", "quadrupole_coupling_size_MHz": 9.23, "highest_NQR_line_MHz": 4.62}, "Te": {"Vzz_1e21_V_per_m2": 3.24, "asymmetry": 0.0}, "O": {"Vzz_1e21_V_per_m2": -11.5, "asymmetry": 0.81, "isotope": "17O", "quadrupole_coupling_size_MHz": 7.1, "highest_NQR_line_MHz": 1.94}}}, "structure": {"cell": {"a": 5.138, "c": 9.457}, "sites": [["Tl", "2b", 0, 0, 0], ["Ga", "2c", "1/3", "2/3", 0.25], ["Te", "2d", "2/3", "1/3", 0.25], ["O", "12i", 0.0068, 0.3683, 0.6379]], "relaxed_in": "r²SCAN", "starting_structure": "a calculated one from the Alexandria database"}, "ground_state": {"method": "r²SCAN", "program": "dft", "energy_above_hull_meV_per_atom": 3, "magnetic_order": "none"}, "notes_on_the_results": {"notes": ["By Löwdin's projections, Ga's p orbital along the axis of Vzz holds 0.42 electrons, and the two across it 0.44 each on average. These counts move charge from anions to cations, so they compare only between sites with like neighbours, and to about 0.03 electron. In our tests an imbalance of under 0.2 electron followed the gradient poorly.", "Where the asymmetry is near 1, Vzz's sign and axis say little.", "The remaining notes are on the crystal's structure and ground state.", "At its size, the gap in r²SCAN is typically 20 to 40% too narrow, by our tests, and can be under half the real one."]}, "run_times": {"this_property": ["r²SCAN single point with electric field gradients (18 atoms, 256 k-points): 27 s on 4 vCPUs (Intel Xeon).", "r²SCAN single point (18 atoms, 256 k-points): 29 s on 4 vCPUs (Intel Xeon).", "Together these used 3.7 vCPU-minutes."]}}